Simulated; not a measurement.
{"formula": "Cs2AmO2F4", "space_group": "C2/m", "property": "effective masses", "method": {"name": "r²SCAN without spin–orbit coupling or phonons, as the bare bands' conductivity masses, averaged over each edge's carriers at 300 K", "program": "The DFT code and BoltzTraP2 26.3.1"}, "notes": ["A carrier's mass is the harmonic mean over directions.", "The distance to the next band is the least at one k-point, among the states within 0.1 eV of the edge.", "A density-of-states mass is that of one band with both spins which would hold as many carriers.", "The moments are held in their order, which a real crystal may have lost at 300 K. Another order, even of nearly the same energy, can halve or double a heavy mass.", "Values are capped at 50 mₑ. A heavier mass is only rough, and the interpolation's noise can make it far too light.", "In reality an actinide's 5f bands are much changed by spin–orbit coupling and by correlation, which are left out, so the figures for any edge that is made of them are only a rough guide.", "Coordinates of k are in the reciprocal axes of the conventional cell.", "The remaining notes are on the crystal's structure and ground state.", "Nearly all the compounds of Am from which the hull is built are copies of like elements' compounds, so a missing competing phase is likelier than usual.", "A partly filled 5f shell has several states in r²SCAN, and a calculation can end in one that is up to 0.1 eV per atom above the lowest, with another gap and another ranking of the magnetic orders. In our tests against measurement, r²SCAN bound trivalent americium too weakly, by about 0.8 eV for each Am atom, and tetravalent by 0.4. So it can make americium divalent where it really isn't.", "r²SCAN puts the filled 5f levels of americium too high and the empty ones too low, so the real gap may be much wider than r²SCAN's, as it was by 1.5 to 2 eV in our tests of three dioxides.", "With spin–orbit coupling a gap in r²SCAN is usually too narrow, so it needn't be nearer the real one than the gap without.", "r²SCAN can choose the wrong magnetic order, or give one to a crystal that really has none."], "caution": "Some of these results are doubtful; see the notes after them.", "structure": {"cell": {"a": 10.924, "b": 6.766, "c": 4.903, "beta": 90.5}, "sites": [["Cs", "4i", 0.3423, 0, 0.7034], ["Am", "2a", 0, 0, 0], ["O", "4i", 0.1214, 0, 0.2369], ["F", "8j", 0.0912, 0.2465, 0.7884]], "relaxed_in": "r²SCAN", "starting_structure": "a guess, made by putting other elements into another crystal's structure, with its cell estimated from like compounds, by learned potentials and a fit to DFT's volumes"}, "values": {"electron_mass_mₑ": "over 50", "electron_masses_by_direction_mₑ": {"at 2° from the normal to the ab plane": 36, "at 2° from a": "over 50", "along b": "over 50"}, "electron_density_of_states_mass_mₑ": 14, "effective_density_of_conduction_states_at_300_K_per_cm3": 1.4e+21, "conduction_bottom_at": "zone-boundary point k = (0, 0, 0.5)", "distance_to_the_next_conduction_band_of_its_spin_eV": 0.4, "distance_to_the_conduction_bottom_of_the_other_spin_eV": 0.91, "hole_mass_mₑ": 22, "hole_masses_by_direction_mₑ": {"along b": 8.7, "at 5° from c": "over 50", "at 5° from the normal to the bc plane": "over 50"}, "hole_density_of_states_mass_mₑ": 12, "effective_density_of_valence_states_at_300_K_per_cm3": 1e+21, "valence_top_at": "zone-boundary point k = (1, 0, −0.5)", "distance_to_the_next_valence_band_of_its_spin_eV": 0.08, "distance_to_the_valence_top_of_the_other_spin_eV": 0.58}, "ground_state": {"method": "r²SCAN", "program": "dft", "energy_above_hull_meV_per_atom": 0, "magnetic_order": "ferromagnetic", "kind_of_order_is_decided_in_this_method": false}, "notes_on_the_results": {"notes": ["Electrons, whose edge lies at the zone-boundary point k = (0, 0, 0.5): 36.4 mₑ at 2° from the normal to the ab plane, 72 at 2° from a and 160 along b, with a harmonic mean of 63. Their density-of-states mass, that of one band with both spins which would hold as many carriers as all their valleys do, is 14.3 mₑ. At the edge's own wavevector, the next band of its spin lies 0.61 eV higher. Among the states within 0.1 eV of the edge, that vertical distance falls to about 0.40 eV. The other spin's edge lies about 0.91 eV higher.", "Holes, whose edge lies at the zone-boundary point k = (1, 0, −0.5): 8.70 mₑ along b, 55 at 5° from c and 400 at 5° from the normal to the bc plane, with a harmonic mean of 22.1. Their density-of-states mass, that of one band with both spins which would hold as many carriers as all their valleys do, is 12.0 mₑ. At the edge's own wavevector, the next band of its spin lies 0.16 eV lower. Among the states within 0.1 eV of the edge, that vertical distance falls to about 0.08 eV. The other spin's edge lies about 0.58 eV lower.", "The gap of these bands, 1.77 eV, is well under HSE06's, 3.70, so their edges may be other states than the real ones, or have other shapes.", "The remaining notes are on the crystal's structure and ground state.", "The ground state's moments on americium are the spins alone, without the orbital moments that spin–orbit coupling brings. The real moments on americium, and their order, may be quite different, or they may vanish.", "The magnetic order is undecided, since the lowest states are too close to rank with confidence."], "on_the_method": {"known_error": "We have no test on magnets or on bands as narrow as its electrons' and holes', whose masses depend strongly on the functional, and whose real carriers often hop as small polarons."}}, "run_times": {"this_property": ["r²SCAN single point with band energies, 4 runs (9 atoms, 240 k-points, spin-polarised): from 22 s (bands at 86 k-points) to 42 s (bands at 320 k-points) on 16 vCPUs (AMD EPYC), summing to 2.0 min.", "BoltzTraP2, band interpolation and Boltzmann transport (9 atoms, 5 bands, 307 irreducible k-points): 4 s on 4 vCPUs (AMD EPYC).", "Together these used 33 vCPU-minutes."]}}